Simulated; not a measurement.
{"formula": "Ba5V5O14", "space_group": "C2/m", "property": "a calculation that gave no result", "of": {"calculation": "a search for hops in a learned potential", "settings": {"ion": "O", "by": "interstitial"}}, "method": {"name": "a search for hops in a learned potential, for the crystal as relaxed in r²SCAN+U (U = 1 eV on V)", "program": "UPET 0.3.1, and the DFT code"}, "notes": ["The remaining notes are on the crystal's structure and ground state.", "In our tests on oxides, the gap in r²SCAN with a U missed measured ones by 0.5 eV on average, and was about as often too wide as too narrow.", "r²SCAN+U can choose the wrong magnetic order, or give one to a crystal that really has none.", "With a U, an order of the d orbitals can distort a crystal far more than it really does."], "caution": "Some of these results are doubtful; see the notes after them.", "structure": {"cell": {"a": 10.06, "b": 5.773, "c": 12.056, "beta": 90.17}, "sites": [["Ba", "2a", 0, 0, 0], ["Ba", "4i", 0.3331, 0, 0.5701], ["Ba", "4i", 0.3337, 0, 0.2395], ["V", "2c", 0, 0, 0.5], ["V", "4i", 0.0019, 0, 0.2873], ["V", "4i", 0.3324, 0, 0.8689], ["O", "4i", 0.1545, 0, 0.3963], ["O", "4i", 0.1696, 0, 0.816], ["O", "4i", 0.3332, 0, 0.009], ["O", "8j", 0.0761, 0.2268, 0.6016], ["O", "8j", 0.0861, 0.2554, 0.1839]], "relaxed_in": "r²SCAN+U (U = 1 eV on V)", "starting_structure": "a calculated one from the Materials Project"}, "ground_state": {"method": "r²SCAN+U", "program": "dft", "energy_above_hull_meV_per_atom": 3, "magnetic_order": "ferromagnetic", "kind_of_order_is_decided_in_this_method": false}, "notes_on_the_results": {"notes": ["No barrier is given for interstitial O, since the search in the learned potential failed to reach the saddle of a hop that may decide the barrier. So DFT had no sound path to calculate. The search ran in the learned potential PET-OMat, in a supercell of 72 atoms that repeats every 10.0 Å, with the crystal's lattice held. The interstitial and its saddles were then relaxed again in a cell of 216 atoms (15.7 Å), whose energies are given. The potential has no notion of charge. In PET-OMat the perfect supercell is slightly unstable: relaxed from small random shifts, its atoms end up to 0.44 Å from their sites, and its energy falls by 3.8 meV per atom, or 0.28 eV in all. The hops are those of the distorted supercell, with one of each kind standing for the rest. The interstitial can rest in several forms. Form A is a pair of O atoms 2.55 Å apart that share one O3 site. Form B, which is 0.03 eV higher, is spread out, with 3 O atoms off their sites in place of 2, whose sites span 3.34 Å. Form C, which is 0.04 eV lower, is a pair of O atoms 2.28 Å apart that share one O3 site. Form D, which is 0.18 eV higher, is spread out, with 4 O atoms off their sites in place of 3, whose sites span 5.80 Å. Form E is 0.28 eV higher. Energies are counted from the interstitial's lowest form. The interstitial's lowest hops are one from form C to form A, of 1.34 Å, with its saddle at 0.08 eV; one from form B to form D, of 0.83 Å, at 0.22 eV; one from form C to form C, in which 3 atoms move together, by 1.19, 1.18 and 1.18 Å, at 0.30 eV. Of 32 candidate hops, 3 were followed to a saddle. As the potential relaxes them, without DFT, the hops that it followed to a saddle cross the crystal along b at 0.30 eV, which is at best an upper limit. That figure doesn't count as a value. Halfway along, and roughly relaxed by the potential in the smaller cell, one hop whose saddle wasn't reached lies at 0.15 eV. The search broke down there, so that is no result. Every barrier, place, length and energy here, but the perfect crystal's, comes from structures that the learned potential relaxed and DFT didn't. Fixed settings of the search for hops, unless a run says otherwise: BFGS relaxes the defect's forms to 0.015 eV/Å or for 150 steps, whichever comes first. A band starts with 5 to 9 images between its ends, and has springs of 1 eV/Å² and the improved tangent. FIRE moves it to 0.3 eV/Å or for 25 steps, and then, with its top image climbing and looser limits for the others, to 0.04 eV/Å or for 80 steps. A band that passes a resting place is split there. A top image that hasn't settled is then moved on its own, by BFGS. A hop is given up if its ends relax to other places, if over 0.12 eV/Å is left on its top image, or if an atom jumps over 2.2 Å between images. In a larger cell BFGS relaxes each form and saddle to 0.01 eV/Å or for 110 steps, with a saddle kept from moving along its band. Any band still running 120 minutes into the search is stopped, and so is any relaxation at 180 minutes. Within one search, any second potential only recalculates the energies, with no atom moved, and its figures aren't given here.", "In hindsight, the atoms don't move in step in the hop whose moves are 1.19, 1.18 and 1.18 Å, though they're said to move together. At the top of its path, at least one of them has under a third of the fastest one's pace, for the length of its move.", "The remaining notes are on the crystal's structure and ground state.", "The crystal's structure is within 0.1 Å of space group P-3m1.", "The crystal's relaxation began in space group P-3m1 with 24 atoms in the primitive cell, and didn't keep that symmetry.", "The lowest calculated mixture of competing phases rests on the fitted energy of V, with which that metal's compounds are usually off by 0.1 eV for each of its atoms, and seldom by over 0.3. Alloys and other metal-rich compounds of V are left out in r²SCAN+U, and one of them might lower the mixture.", "The magnetic order is undecided, since the lowest states are too close to rank with confidence."]}, "run_times": {"this_calculation": ["The learned potential PET-OMat, relaxations and nudged elastic bands for an interstitial's hops (73 atoms, at least 3 paths, minima and saddles relaxed again with 217 atoms): 17 min on 16 vCPUs (AMD EPYC)."]}}